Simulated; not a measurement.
{"property": "hyperfine couplings of a paramagnetic defect, as ESR and ENDOR would see them", "host": "monoclinic HfO₂", "formula": "HfO2", "defect": "La on a site of Hf next to La on a site of Hf", "symbol": "La_Hf–La_Hf", "charge": -1, "spin_S": "1/2", "method": "Every coupling is calculated by DFT, and not measured, in the plane-wave PAW program VASP 6.6.1 (a patched build), with the tensors as in Szász, Hornos, Marsman and Gali (Phys. Rev. B 88, 075202). Each is under its method's name: the screened hybrid HSE06; DD-PBE0, an unscreened hybrid with a share of 1/ε∞ = 0.22 of exact exchange (with ε∞ from r²SCAN in our DFT code); the meta-GGA r²SCAN; or the GGA PBEsol. With less exact exchange a trapped carrier tends to spread further. The cell has 144 sites, on r²SCAN's lattice from our DFT code, with the Γ point alone, a cutoff of 400 eV and the PAW files Hf_sv, La_GW and O. The starting structure and the spin came from an earlier search over sites, shapes and spins, in r²SCAN and HSE06 in our DFT code. HSE06 relaxed it at that spin, aiming at forces under 0.05 eV/Å. Each method was then made self-consistent at that one structure and spin, from HSE06's orbitals. The contact term includes VASP's perturbative term for the core's polarisation at O, which VASP finds with a GGA's potential in every method. It leaves out the frozen core's polarisation at Hf and La. No quadrupole coupling is given for La and Hf, as the field gradient there depends too much on the PAW file or on spin–orbit coupling. The calculation is scalar-relativistic, with no spin–orbit coupling, and so has no g shift and no orbital term. It has no vibrations either. Nuclear spins, moments and abundances are from EasySpin's table, after Stone (IAEA INDC(NDS)-0658 and 0650).", "lab_check": "For nuclei other than transition-metal guests' own, the method passed its check against 73 measured couplings of 45 centres: HSE06's median error in a coupling's size was 7%, with 65 within 30%. DD-PBE0's was 7%, r²SCAN's 10% and PBEsol's 19%. HSE06's median error in 16 measured quadrupole couplings' sizes was 8%, and 58 of 71 centres had the point group of their source's model. Signs weren't checked, and many of the measured values were read from abstracts or from others' tables. Another 8 measured centres have no finished calculation.", "known_error": "In tests in HSE06 on a few centres, the largest coupling of the atom with the most spin changed by up to 7% in a cell twice as large (5 centres, in SiC, AlN, Si₃N₄ and HfO₂), by up to 3% with a higher cutoff and finer grids (9 centres), and by under 1% when relaxed further (10). In the first two of those tests, weaker couplings changed by up to 11% and 6%. All of those were at the Γ point. For five more centres in smaller cells of InGaZnO₄, In₂O₃ and ZnO, three of them at a mean-value point, the higher cutoff and finer grids changed none by over 4%. In narrower gaps the spin reaches further, and the errors are larger: for Se⁺ in Si, in PBEsol, 512 sites on a mesh changed the nearest Si's coupling by about 20%, and a weaker one by over a factor of two. Each PAW file was tested on a few small radicals or free ions, against all-electron X2C in PySCF in the same functional, with the coupling's operator by our own code. Each isotope below has VASP's error in a for the worst test with s-like spin, and for the worst with pure p or d spin, whose a comes from polarisation alone, where there was such a test. Those errors are percentages of the all-electron HSE06 value, and a positive one lies on the side away from zero. With p or d spin, much of r²SCAN's and PBEsol's difference from HSE06 in a is this error in the core's treatment, so b and the atoms' spins compare the functionals more fairly. The field gradients weren't tested in that way. Quadrupole couplings of B, Zn, Ga, Ge and In may be somewhat off. Searching 61 defects again, with three times the random moves, found a lower state at 7 of their 183 stable charges (4%).", "definitions": "Couplings are for H = S·A·I, with the state's whole spin S, and include the sign of the isotope's magnetic moment. The isotropic part a is the contact term. The axial part b is half of the dipolar principal value of largest size, so an axial tensor has a + 2b along its axis and a − b across it. At g = 2, 28.0 MHz splits a line by 1 mT. Vzz is the electric field gradient's principal value of largest size, and η is |Vxx − Vyy|/|Vzz|. In the methods other than HSE06, b and Vzz are from the principal values whose axes lie nearest to HSE06's. An atom's spin is the net spin, in electrons, of all the space that is nearer to it than to any other atom, so a vacancy's is shared among its neighbours. The parts by angular momentum are those within its PAW sphere, which misses much of a diffuse orbital and can take in some of a neighbour's. Places are in Å from the defect's middle. They and the axes are in the Cartesian frame of the primitive cell below. A small v is a vacancy.", "notes": ["In the search this charge was never the lowest, at any Fermi level in the gap, so it would be seen only out of equilibrium, as after light or irradiation."], "structure_in_HSE06": {"in_words": "One La lies on a 7-fold site of Hf, with 7 O at 2.20 to 2.54 Å. One La lies on a 7-fold site of Hf, with 7 O at 2.24 to 2.44 Å. Those two atoms are 3.53 Å apart.", "atoms_as_element_x_y_z_spin": ["La 1.17 -1.32 0.14 0.00", "La -1.17 1.32 -0.14 0.00", "O 3.09 -2.29 0.61 0.00", "O -3.15 0.35 -0.54 0.00", "O 2.22 0.57 -0.52 0.00", "O -2.38 3.12 0.55 0.00", "O 0.25 -2.82 -1.33 0.00", "O -0.36 -0.14 1.55 0.04", "O -1.99 2.12 -2.26 0.00", "O -0.02 -0.19 -1.63 0.00", "O 0.50 2.66 -1.29 0.00", "O 0.03 2.58 1.57 0.00", "O -0.17 -2.86 1.48 0.00", "O 2.03 -0.34 2.32 0.81"]}, "spin_on_all_atoms_by_element": {"HSE06": {"Hf": -0.03, "La": 0.01, "O": 1.02}, "DD-PBE0": {"Hf": -0.03, "La": 0.01, "O": 1.02}, "r²SCAN": {"Hf": -0.03, "La": 0.01, "O": 1.02}, "PBEsol": {"Hf": -0.03, "La": 0.01, "O": 1.02}}, "isotopes": {"¹³⁹La": {"I": "7/2", "γ/2π_MHz/T": 6.061, "Q_barn": 0.2, "natural_abundance_percent": 99.91, "tests_on_radicals": {"with pure d spin": "none", "with s-like spin": {"all_electron_a_in_HSE06_MHz": 2920, "VASP's_error_percent": {"HSE06": -8, "r²SCAN": -11, "PBEsol": -17}}, "VASP's_error_in_b_in_HSE06_percent": -2}}, "¹⁷O": {"I": "5/2", "γ/2π_MHz/T": -5.774, "Q_barn": -0.0256, "natural_abundance_percent": 0.038, "tests_on_radicals": {"with s-like spin": {"all_electron_a_in_HSE06_MHz": -275, "VASP's_error_percent": {"HSE06": 3, "r²SCAN": 15, "PBEsol": 6}}, "with pure p spin": {"all_electron_a_in_HSE06_MHz": -58.8, "VASP's_error_percent": {"HSE06": 5, "r²SCAN": 69, "PBEsol": 19}}, "VASP's_error_in_b_in_HSE06_percent": 2}}, "¹⁷⁷Hf": {"I": "7/2", "γ/2π_MHz/T": 1.728, "Q_barn": 3.37, "natural_abundance_percent": 18.6, "tests_on_radicals": {"with pure d spin": "none", "with s-like spin": {"all_electron_a_in_HSE06_MHz": 511, "VASP's_error_percent": {"HSE06": 10, "r²SCAN": 10, "PBEsol": 12}}, "VASP's_error_in_b_in_HSE06_percent": -7}}}, "about_the_shells": "No symmetry was imposed on the runs. The approximate point group has those of the crystal's operations that keep the nearby atoms within 0.07 Å (0.2 Å in a flexible network, if its bonds match), and the main spins and their couplings within 15%, in HSE06 or on a mesh if one was run. Spins and tensors are averaged over it, since the supercell and its k-point often have less symmetry than the defect. Where they split like nuclei by more than that, the group found is too low. A shell is the nuclei of one element that lie about as far from the defect's middle and whose principal values match within about 5% of the largest, by symmetry or by chance. Its values are their mean, and its place, neighbours and axis are those of one of them. Only the defect's own atoms, those with the most spin and the most strongly coupled are given, and none that lies nearly as close to the defect's image in the next cell. The values are for one frozen structure, whose spin can be gathered on fewer atoms than ESR finds. A real centre that hops or tunnels between like distortions shows their average, and one on another of the host's sites may differ.", "approximate_point_group": "C1", "shells": [{"nucleus": "¹³⁹La", "count": 1, "role": "the defect's own", "place_Å": "1.17 -1.32 0.14", "from_the_nearest_atom_with_the_most_spin_Å": 2.54, "neighbours": "7 O at 2.20 to 2.54 Å", "spin_on_each_atom": {"HSE06": 0.004, "DD-PBE0": 0.004, "r²SCAN": 0.004, "PBEsol": 0.005}, "spin_in_its_sphere_in_HSE06": {"s": 0.001, "p": 0.005, "d": -0.003}, "isotropic_a_MHz": {"HSE06": 23.4, "DD-PBE0": 23.4, "r²SCAN": 35.6, "PBEsol": 20.2}, "axial_b_MHz": {"HSE06": 14.4, "DD-PBE0": 14.8, "r²SCAN": 18.2, "PBEsol": 17.8}, "principal_values_in_HSE06_MHz": [52.3, 9.25, 8.67], "axis_of_b_in_HSE06": "0.47 0.16 0.87"}, {"nucleus": "¹³⁹La", "count": 1, "role": "the defect's own", "place_Å": "-1.17 1.32 -0.14", "from_the_nearest_atom_with_the_most_spin_Å": 4.36, "neighbours": "7 O at 2.24 to 2.44 Å", "spin_on_each_atom": {"HSE06": 0.002, "DD-PBE0": 0.002, "r²SCAN": 0.002, "PBEsol": 0.003}, "spin_in_its_sphere_in_HSE06": {"p": 0.001}, "isotropic_a_MHz": {"HSE06": 8.7, "DD-PBE0": 9.02, "r²SCAN": 11.9, "PBEsol": 5.88}, "axial_b_MHz": {"HSE06": 2.97, "DD-PBE0": 3.2, "r²SCAN": 4.59, "PBEsol": 6.2}, "principal_values_in_HSE06_MHz": [14.6, 5.77, 5.69], "axis_of_b_in_HSE06": "0.15 -0.68 0.72"}, {"nucleus": "¹⁷O", "count": 1, "role": "the one with the most spin in HSE06", "place_Å": "2.03 -0.34 2.32", "neighbours": "2 Hf at 2.15 to 2.16 Å and 1 La at 2.54 Å", "spin_on_each_atom": {"HSE06": 0.815, "DD-PBE0": 0.799, "r²SCAN": 0.727, "PBEsol": 0.574}, "spin_in_its_sphere_in_HSE06": {"s": 0.012, "p": 0.658}, "isotropic_a_MHz": {"HSE06": -48.0, "DD-PBE0": -45.2, "r²SCAN": -89.7, "PBEsol": -24.2}, "core's_part_of_a_in_HSE06_MHz": 104, "axial_b_MHz": {"HSE06": -122, "DD-PBE0": -120, "r²SCAN": -111, "PBEsol": -85.2}, "principal_values_in_HSE06_MHz": [-292, 74.2, 73.8], "axis_of_b_in_HSE06": "0.68 0.73 0.11", "quadrupole_coupling_eQVzz/h_MHz": {"HSE06": -14.3, "DD-PBE0": -14.1, "r²SCAN": -12.6, "PBEsol": -9.24}, "η_in_HSE06": 0.31}, {"nucleus": "¹⁷O", "count": 1, "place_Å": "2.36 2.03 3.10", "from_the_nearest_atom_with_the_most_spin_Å": 2.51, "neighbours": "3 Hf at 2.06 to 2.13 Å", "spin_on_each_atom": {"HSE06": 0.078, "DD-PBE0": 0.082, "r²SCAN": 0.095, "PBEsol": 0.109}, "spin_in_its_sphere_in_HSE06": {"s": 0.003, "p": 0.069}, "isotropic_a_MHz": {"HSE06": -18.1, "DD-PBE0": -17.6, "r²SCAN": -21.4, "PBEsol": -12.5}, "core's_part_of_a_in_HSE06_MHz": 11.2, "axial_b_MHz": {"HSE06": -13.5, "DD-PBE0": -14.2, "r²SCAN": -15.9, "PBEsol": -17.1}, "principal_values_in_HSE06_MHz": [-45.2, -4.56, -4.49], "axis_of_b_in_HSE06": "-0.10 0.89 0.45", "quadrupole_coupling_eQVzz/h_MHz": {"HSE06": -1.18, "DD-PBE0": -1.24, "r²SCAN": -1.39, "PBEsol": -1.52}, "η_in_HSE06": 0.96}, {"nucleus": "¹⁷O", "count": 1, "place_Å": "-0.36 -0.14 1.55", "from_the_nearest_atom_with_the_most_spin_Å": 2.52, "neighbours": "2 Hf at 2.08 to 2.12 Å and 2 La at 2.38 to 2.39 Å", "spin_on_each_atom": {"HSE06": 0.043, "DD-PBE0": 0.045, "r²SCAN": 0.055, "PBEsol": 0.062}, "spin_in_its_sphere_in_HSE06": {"s": 0.001, "p": 0.04}, "isotropic_a_MHz": {"HSE06": -6.2, "DD-PBE0": -5.9, "r²SCAN": -8.73, "PBEsol": -4.49}, "core's_part_of_a_in_HSE06_MHz": 6.56, "axial_b_MHz": {"HSE06": -8.05, "DD-PBE0": -8.36, "r²SCAN": -9.78, "PBEsol": -10.2}, "principal_values_in_HSE06_MHz": [-22.3, 1.91, 1.79], "axis_of_b_in_HSE06": "0.78 -0.34 0.53", "quadrupole_coupling_eQVzz/h_MHz": {"HSE06": 1.2, "DD-PBE0": 1.21, "r²SCAN": 1.27, "PBEsol": 1.24}, "η_in_HSE06": 0.98}, {"nucleus": "¹⁷⁷Hf", "count": 1, "place_Å": "0.54 1.08 2.97", "from_the_nearest_atom_with_the_most_spin_Å": 2.16, "neighbours": "7 O at 2.06 to 2.20 Å", "spin_on_each_atom": {"HSE06": -0.015, "DD-PBE0": -0.015, "r²SCAN": -0.015, "PBEsol": -0.012}, "spin_in_its_sphere_in_HSE06": {"s": -0.001, "p": -0.001, "d": -0.015}, "isotropic_a_MHz": {"HSE06": -19.0, "DD-PBE0": -18.7, "r²SCAN": -19.0, "PBEsol": -15.3}, "axial_b_MHz": {"HSE06": -0.73, "DD-PBE0": -0.7, "r²SCAN": -0.7, "PBEsol": -0.44}, "principal_values_in_HSE06_MHz": [-20.5, -19.0, -17.7]}, {"nucleus": "¹⁷⁷Hf", "count": 1, "place_Å": "3.71 -1.67 2.47", "from_the_nearest_atom_with_the_most_spin_Å": 2.15, "neighbours": "7 O at 2.05 to 2.24 Å", "spin_on_each_atom": {"HSE06": -0.012, "DD-PBE0": -0.012, "r²SCAN": -0.013, "PBEsol": -0.011}, "spin_in_its_sphere_in_HSE06": {"s": -0.001, "p": -0.001, "d": -0.013}, "isotropic_a_MHz": {"HSE06": -18.4, "DD-PBE0": -18.0, "r²SCAN": -18.3, "PBEsol": -14.4}, "axial_b_MHz": {"HSE06": -0.66, "DD-PBE0": -0.64, "r²SCAN": -0.64, "PBEsol": -0.56}, "principal_values_in_HSE06_MHz": [-19.7, -17.9, -17.5], "axis_of_b_in_HSE06": "0.78 -0.62 -0.11"}, {"nucleus": "¹⁷O", "count": 1, "place_Å": "2.31 -3.01 3.11", "from_the_nearest_atom_with_the_most_spin_Å": 2.8, "neighbours": "3 Hf at 2.05 to 2.17 Å", "spin_on_each_atom": {"HSE06": 0.031, "DD-PBE0": 0.033, "r²SCAN": 0.039, "PBEsol": 0.05}, "spin_in_its_sphere_in_HSE06": {"s": 0.001, "p": 0.028}, "isotropic_a_MHz": {"HSE06": -6.88, "DD-PBE0": -6.72, "r²SCAN": -8.65, "PBEsol": -5.8}, "core's_part_of_a_in_HSE06_MHz": 4.59, "axial_b_MHz": {"HSE06": -5.63, "DD-PBE0": -5.9, "r²SCAN": -6.81, "PBEsol": -7.94}, "principal_values_in_HSE06_MHz": [-18.2, -1.33, -1.16], "axis_of_b_in_HSE06": "-0.40 0.90 -0.15", "quadrupole_coupling_eQVzz/h_MHz": {"HSE06": 1.4, "DD-PBE0": 1.37, "r²SCAN": 1.22, "PBEsol": 1.1}, "η_in_HSE06": 0.67}], "agreement_between_methods": {"about": "Each is against HSE06. The overlap is 1 − Σ|s − s′|/Σ(|s| + |s′|) over all atoms, and is 1 where their spins are the same. The counts and the mean are over the shells above that have a principal value of 5 MHz or more in HSE06, and the mean is of the changes' sizes, in the principal value whose axis lies nearest to that of HSE06's largest. DD-PBE0 has nearly HSE06's share of exact exchange in this host, so their agreement is little test.", "DD-PBE0": {"overlap_of_the_atoms'_spins": 0.99, "shells_with_the_same_sign_of_a": "8 of 8", "same_strongest_shell": true, "mean_change_in_the_largest_principal_value_percent": 2}, "r²SCAN": {"overlap_of_the_atoms'_spins": 0.92, "shells_with_the_same_sign_of_a": "8 of 8", "same_strongest_shell": true, "mean_change_in_the_largest_principal_value_percent": 20}, "PBEsol": {"overlap_of_the_atoms'_spins": 0.77, "shells_with_the_same_sign_of_a": "8 of 8", "same_strongest_shell": true, "mean_change_in_the_largest_principal_value_percent": 18}}, "host_crystal": {"space_group": "P2_1/c", "primitive_cell_Å": ["5.1136 0.0000 -0.0068", "0.0000 5.1816 0.0000", "-0.8647 0.0000 5.2237"], "supercell_matrix": [[-1, 2, -1], [1, 2, 1], [2, -1, -1]], "nearest_image_Å": 12.4}, "run_times": ["a rough start in PBEsol or PBEsol+U, an HSE06 relaxation, and the couplings in HSE06 and then in the three other methods, in VASP (144 atoms): 10,442 s on 16 vCPUs (AMD EPYC)."]}